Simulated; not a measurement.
{"formula": "Al3Si", "space_group": "Pm-3m", "property": "plasma frequency and Fermi velocity", "method": {"name": "r²SCAN", "program": "The DFT code and BoltzTraP2 26.3.1", "known_error": "In our tests on 28 metals, its plasma frequencies missed the measured ones by 13% in the median and were mostly too high, most of all in the magnets Fe and FeSn, at 1.7 and 2.6 times the measured."}, "notes": ["BoltzTraP2 interpolated the bands from 1938 irreducible k-points. The sums over the Fermi surface are at 300 K, without spin–orbit coupling. The plasma frequency is Drude's, unscreened. All electrons are taken to have one mean free path λ, which isn't calculated. Correlations that make electrons heavier are left out."], "values": {"plasma_frequency_eV": 11.97, "rms_fermi_velocity_1e5_m_per_s": 14.5, "resistivity_times_mean_free_path_1e-16_ohm_m2": 5.17}, "structure": {"cell": {"a": 3.943}, "sites": [["Al", "3c", 0, 0.5, 0.5], ["Si", "1a", 0, 0, 0]], "relaxed_in": "r²SCAN", "starting_structure": "a calculated one from the Alexandria database"}, "ground_state": {"method": "r²SCAN", "program": "dft", "energy_above_hull_meV_per_atom": 155, "magnetic_order": "none"}, "notes_on_the_results": {"notes": ["On their own k-mesh, these sums have 0.40 states per eV and atom at the Fermi level."]}, "run_times": {"this_property": ["r²SCAN single point with band energies, 9 runs (4 atoms, 686 k-points): from 3 s (bands at 140 k-points) to 15 s (bands at 320 k-points) on 4 vCPUs, summing to 71 s.", "BoltzTraP2, band interpolation and Boltzmann transport, 5 runs (4 atoms): from 10 s (4 bands, 60 irreducible k-points) to 61 s (5 bands, 1,938 irreducible k-points) on 4 vCPUs (AMD EPYC), summing to 1.8 min.", "Together these used 12 vCPU-minutes."]}}